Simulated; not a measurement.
{"formula": "K2CaNpF8", "space_group": "I-4m2", "property": "Bader charges", "method": {"name": "r²SCAN+U (U = 1 eV on Np), with Bader's analysis of the density", "program": "our DFT code", "known_error": "In our tests on over 100 crystals, our DFT code's and VASP's mean charges of an element differed by 0.01 e in the median, and by about 0.3 e at most, in perchlorates, where our DFT code's match a calculation with all the electrons."}, "notes": ["A Bader charge is not an oxidation state: in a salt it's usually smaller, and in an alloy it also counts how the atoms share the space.", "Our own script averages the atoms' charges, and gives any maximum of the density on a bond between two like atoms of a non-metal or metalloid to those atoms.", "The values leave out spin–orbit coupling.", "The remaining notes are on the crystal's structure and ground state.", "The ground state's moments on neptunium are the spins alone, without the orbital moments that spin–orbit coupling brings. The real moments on neptunium, and their order, may be quite different, or they may vanish.", "With spin–orbit coupling a gap in r²SCAN+U is usually too narrow, so it needn't be nearer the real one than the gap without.", "r²SCAN+U can choose the wrong magnetic order, or give one to a crystal that really has none."], "caution": "The crystal's structure or ground state is in some doubt; see the notes after the results.", "structure": {"cell": {"a": 5.834, "c": 10.975}, "sites": [["K", "2a", 0, 0, 0], ["K", "2c", 0, 0.5, 0.25], ["Ca", "2b", 0, 0, 0.5], ["Np", "2d", 0, 0.5, 0.75], ["F", "16j", 0.2115, 0.261, 0.6288]], "relaxed_in": "r²SCAN+U (U = 1 eV on Np)", "starting_structure": "a calculated one from the Alexandria database"}, "values": {"mean_charges_e": {"K": 0.89, "Ca": 1.72, "Np": 2.83, "F": -0.79}, "mean_basin_volumes_Å3": {"K": 17.4, "Ca": 12.2, "Np": 15.8, "F": 15.0}}, "ground_state": {"method": "r²SCAN+U", "program": "our DFT code", "energy_above_hull_meV_per_atom": 28, "magnetic_order": "ferromagnetic", "kind_of_order_is_decided_in_this_method": false}, "notes_on_the_results": {"notes": ["The remaining notes are on the crystal's structure and ground state.", "The magnetic order is undecided, since the lowest states are too close to rank with confidence."]}, "run_times": {"this_property": ["Our DFT code, r²SCAN+U single point with Bader charges (12 atoms, 200 k-points, spin-polarised): 79 s on 4 vCPUs (Intel Xeon)."]}}